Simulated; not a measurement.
{"formula": "ScMg2Ag", "space_group": "I4/mmm", "property": "electric field gradients and quadrupole couplings", "method": {"name": "r²SCAN", "program": "dft", "known_error": "In our tests on 74 crystals, 83 quadrupole couplings of various elements lay typically 10% from the measured ones, and within 25% four times in five, though small ones can be far off."}, "notes": ["The gradients are for atoms at rest. Vzz is the tensor's principal value of largest size. A coupling is the size of eQVzz/h, for the isotope's tabulated quadrupole moment Q (Stone, IAEA, INDC(NDS)-0833, 2021). A site's number counts its element's sites in the structure's order."], "caution": "Some of these results are doubtful; see the notes after them.", "structure": {"cell": {"a": 4.92, "c": 13.65}, "sites": [["Sc", "4e", 0, 0, 0.1386], ["Mg", "4c", 0, 0.5, 0], ["Mg", "4e", 0, 0, 0.3667], ["Ag", "4d", 0, 0.5, 0.25]], "relaxed_in": "r²SCAN", "starting_structure": "a calculated one from the Alexandria database"}, "values": {"sites": {"Sc": {"Vzz_1e21_V_per_m2": -0.85, "asymmetry": 0.0, "Vzz_axis": "along c (towards a neighbouring Mg)", "isotope": "45Sc", "quadrupole_coupling_size_MHz": 4.5, "highest_NQR_line_MHz": 0.964}, "Mg1": {"Vzz_1e21_V_per_m2": -0.81, "asymmetry": 0.44, "isotope": "25Mg", "quadrupole_coupling_size_MHz": 3.9, "highest_NQR_line_MHz": 1.13}, "Mg2": {"Vzz_1e21_V_per_m2": 0.82, "asymmetry": 0.0, "isotope": "25Mg", "quadrupole_coupling_size_MHz": 3.95, "highest_NQR_line_MHz": 1.18}, "Ag": {"Vzz_1e21_V_per_m2": -1.84, "asymmetry": 0.0}}}, "ground_state": {"method": "r²SCAN", "program": "dft", "energy_above_hull_meV_per_atom": 0, "magnetic_order": "none"}, "notes_on_the_results": {"notes": ["At Mg1, Mg2 and Ag, a coarser mesh of k-points may change the gradient by up to a quarter, or by 0.04 × 10²¹ V/m² where it is small.", "The remaining notes are on the crystal's structure and ground state.", "The crystal's relaxation moved far from the starting structure."]}, "run_times": {"this_property": ["r²SCAN single point with electric field gradients (8 atoms, 2,304 k-points): 11 s on 16 vCPUs (AMD EPYC).", "r²SCAN single point with electric field gradients (8 atoms, 1,125 k-points): 14 s on 4 vCPUs (AMD EPYC).", "Together these used 3.9 vCPU-minutes."]}}